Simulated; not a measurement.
{"formula": "KFe(HSO4)(SO4)·2H2O", "space_group": "P1", "property": "relaxed structure and formation energy", "method": {"name": "r²SCAN+U (U = 2.5 eV on Fe)", "program": "dft", "known_error": "On oxides and halides with a U in our tests, it missed measured formation enthalpies by 0.03 eV per atom and volumes by 1% on average. Its competing phases and elements may have used any of our builds. Put on one zero, their energies agreed within 0.13 meV per atom in nine of ten, but about one magnetic run in fifty ended in another state."}, "notes": ["The hull is built from a list of measured and predicted phases of these elements, in the same method. Most of those were relaxed by a learned potential and then loosely by DFT, which in a few left the potential's cell as it was.", "The energies of the metals with a U, and of O₂, F₂ and Cl₂, each have a shift that is fitted to measured formation enthalpies.", "The formation energy leaves out zero-point energy, which matters with so much hydrogen.", "A label such as H1 counts that element's sites, in the structure's order.", "The formation energy is relative to bcc K, Fe's fitted energy, H₂ molecules, orthorhombic S₈ and O₂'s fitted energy.", "Our list of phases has no other structure of this formula, so none was compared.", "In our tests on oxides, the gap in r²SCAN with a U missed measured ones by 0.5 eV on average, and was about as often too wide as too narrow.", "r²SCAN+U can choose the wrong magnetic order, or give one to a crystal that really has none."], "caution": "Some of these results are doubtful; see the notes after them.", "values": {"formation_energy_eV_per_atom": -1.519, "energy_above_hull_meV_per_atom": 2, "band_gap_eV": 3.55, "gap_is_direct": false, "least_direct_gap_eV": 3.56, "density_g_per_cm3": 2.57, "volume_Å3_per_atom": 11.02, "magnetic_order": "ferromagnetic", "kind_of_order_is_decided_in_this_method": false, "net_moment_μB_per_formula_unit": 4.0, "dimensions_of_bonding": 3, "is_polar": true, "nearest_neighbours_Å": {"H–O": 0.97, "S–O": 1.45, "Fe–O": 2.09, "K–O": 2.69}, "neighbours": {"K": "10 O at 2.69 to 3.30 Å", "Fe": "6 O at 2.09 to 2.14 Å [FeO₆ octahedron, angles 86 to 94°]", "H1 and H5": "1 O at 0.97 to 0.98 Å, facing 1 O at 1.75 to 1.82 Å (O–H···O 150 to 153°)", "H2 and H4": "1 O at 0.97 Å, facing 1 O at 2.28 to 2.40 Å (O–H···O 136 to 144°)", "H3": "1 O at 1.06 Å, facing 1 O at 1.43 Å (O–H···O 179°)", "S1 and S2": "4 O at 1.45 to 1.55 Å", "O1 and O10": "2 H at 0.97 to 0.98 Å (107 to 108° apart), 1 Fe at 2.13 to 2.14 Å and 1 K at 3.11 to 3.30 Å", "O2 and O9": "1 S at 1.47 to 1.48 Å, 1 Fe at 2.09 to 2.14 Å (S–O–Fe 130 to 132°) and 1 K at 2.69 to 2.76 Å", "O3 and O8": "1 S at 1.45 to 1.47 Å and 1 K at 2.79 to 2.83 Å", "O4 and O7": "1 S at 1.47 to 1.49 Å and 1 Fe at 2.10 to 2.14 Å (S–O–Fe 130 to 132°)", "O5": "1 H at 1.06 Å, 1 S at 1.55 Å and 2 K at 3.06 and 3.18 Å", "O6": "1 H at 1.43 Å (bonded to another atom), 1 S at 1.49 Å and 2 K at 2.93 and 3.20 Å"}, "shortest_distances_of_other_pairs_Å": {"K–S": 3.51}, "lowest_mixture_of_other_formulas": [{"formula": "FeSO4·H2O", "space_group": "C2/c", "share_of_atoms": 0.395, "formation_energy_eV_per_atom": -1.484}, {"formula": "KHSO4", "space_group": "Pbca", "share_of_atoms": 0.368, "formation_energy_eV_per_atom": -1.752, "structure_is_from": "the Materials Project"}, {"formula": "FeSO4·7H2O", "space_group": "P2_1/c", "share_of_atoms": 0.237, "formation_energy_eV_per_atom": -1.225}], "energy_above_that_mixture_meV_per_atom": 2}, "structure": {"cell": {"a": 4.579, "b": 5.851, "c": 8.225, "alpha": 103.21, "beta": 99.07, "gamma": 96.22}, "sites": [["K", "1a", 0.0173, 0.0017, -0.0016], ["Fe", "1a", 0.9982, 0.0003, 0.5082], ["H", "1a", 0.0602, 0.654, 0.6771], ["H", "1a", 0.3814, 0.7184, 0.6406], ["H", "1a", 0.4909, 0.5264, 0.0174], ["H", "1a", 0.6068, 0.2682, 0.3861], ["H", "1a", 0.9131, 0.3367, 0.3345], ["S", "1a", 0.3794, 0.6762, 0.2626], ["S", "1a", 0.606, 0.316, 0.7503], ["O", "1a", 0.1957, 0.7786, 0.6534], ["O", "1a", 0.2033, 0.8713, 0.2956], ["O", "1a", 0.2065, 0.4419, 0.2319], ["O", "1a", 0.3531, 0.2811, 0.605], ["O", "1a", 0.4857, 0.6957, 0.0956], ["O", "1a", 0.4938, 0.2988, 0.9083], ["O", "1a", 0.6431, 0.7095, 0.3977], ["O", "1a", 0.7792, 0.5521, 0.7764], ["O", "1a", 0.791, 0.1241, 0.7137], ["O", "1a", 0.784, 0.207, 0.3554]], "relaxed_in": "r²SCAN+U (U = 2.5 eV on Fe)", "before_relaxation": {"source": "a calculated one from the Materials Project", "space_group": "P1", "cell": {"a": 4.697, "b": 5.921, "c": 8.362, "alpha": 103.55, "beta": 99.07, "gamma": 96.21}, "sites": [["K", "1a", 0, 0, 0], ["Fe", "1a", 0.9974, 0.0007, 0.5085], ["H", "1a", 0.0447, 0.6559, 0.6775], ["H", "1a", 0.3635, 0.7145, 0.6416], ["H", "1a", 0.4901, 0.5211, 0.0153], ["H", "1a", 0.6252, 0.2743, 0.3754], ["H", "1a", 0.9366, 0.3337, 0.3317], ["S", "1a", 0.38, 0.6762, 0.2627], ["S", "1a", 0.6068, 0.3182, 0.7505], ["O", "1a", 0.1819, 0.7776, 0.6529], ["O", "1a", 0.2033, 0.868, 0.297], ["O", "1a", 0.2168, 0.4406, 0.2368], ["O", "1a", 0.35, 0.2779, 0.6114], ["O", "1a", 0.4732, 0.6927, 0.0945], ["O", "1a", 0.5099, 0.3065, 0.9125], ["O", "1a", 0.644, 0.7147, 0.3939], ["O", "1a", 0.7714, 0.5538, 0.7709], ["O", "1a", 0.7889, 0.1278, 0.7137], ["O", "1a", 0.8015, 0.2089, 0.3533]]}}, "notes_on_the_results": {"notes": ["DFT reaches this structure both by itself and after a learned potential has taken the relaxation's first steps. No distortion of lower symmetry was looked for, except any that an order of spins or orbitals brings, so the crystal may be unstable against one.", "The lowest orders that were compared lie within 1 meV per magnetic atom of each other, so in this method the crystal would order only below about 10 K, if at all, unless other pairs of spins couple more strongly.", "Through its 6 O, Fe shares corners with 4 S. Through its 4 O, each S shares corners with 2 Fe. That count leaves out K.", "The magnetic order is undecided, since the lowest states are too close to rank with confidence.", "The gap depends on the order: in r²SCAN+U and on the same k-points, another state, with opposed spins and no net moment, has a gap that is 0.07 eV wider.", "Occupations of the d shells' natural orbitals, out of 1 for each spin, with U = 2.5 eV on Fe: Fe, majority 1.00 × 3, 0.99 × 2 and minority 0.99, 0.09, 0.08, 0.03, 0.02.", "The electrons with a U may settle in several states, and this is the lowest that a search found in this cell.", "The band gap is indirect, from the zone-boundary point k = (0.5, 0, −0.5) to Γ. Both edges of the gap belong to the minority spin. The least direct gap within one spin lies at the zone-boundary point k = (0.5, 0, −0.5). Here k is in the reciprocal axes of the conventional cell."]}, "run_times": {"relaxation_and_ground_state": ["The learned potential PET-OMat, first guess at the structure, which DFT may not use (19 atoms): 15 s on 4 vCPUs (Intel Xeon).", "r²SCAN+U single point, 8 runs: from 10 s (19 atoms, 24 k-points, spin-polarised, light settings) to 4.0 min (38 atoms, 96 k-points, spin-polarised) on 4 vCPUs, summing to 7.8 min.", "r²SCAN+U single point (19 atoms, 60 k-points, spin-polarised): 3 s on one H100 GPU.", "r²SCAN+U single point, 11 runs (spin-polarised): from 11 s (38 atoms, 24 k-points, light settings) to 31 s (19 atoms, 192 k-points) on 16 vCPUs, summing to 3.5 min.", "r²SCAN+U search for the lowest filling of the orbitals, 3 runs (19 atoms, 12 k-points, spin-polarised, light settings): 24 to 30 s each on 4 vCPUs (Intel Xeon), summing to 84 s.", "r²SCAN+U relaxation, 2 runs (19 atoms, spin-polarised): 23 s (30 k-points, 8 steps) and 39 s (60 k-points, 12 steps) on 16 vCPUs (AMD EPYC).", "r²SCAN+U single point with band energies (19 atoms, 192 k-points, bands at 178 k-points, spin-polarised): 32 s on 16 vCPUs (AMD EPYC 9R45).", "r²SCAN+U single point with band energies (19 atoms, 192 k-points, bands at 59 k-points, spin-polarised): 2.8 min on 4 vCPUs (Intel Xeon Platinum 8488C).", "Together these used 2.2 vCPU-hours and 3 s of an H100."]}}